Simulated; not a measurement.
{"material": "amorphous Zr₅₅Ta₃₀Ba₁₀La₅ oxide", "family": "amorphous high-κ oxides", "design": {"base": "Zr", "second": "Ta", "second_percent": 30, "third": "La", "third_percent": 5, "fourth": "Ba", "fourth_percent": 10, "nitrogen": 0}, "nominal_atomic_percent": {"Ba": 3.31, "La": 1.65, "O": 66.94, "Ta": 9.92, "Zr": 18.18}, "method": "The learned potential PET-MAD-S 1.6 cooled 6 melts of about 99 atoms (starting temperature 4200 to 4500 K) at 93 to 99 K/ps, with its pressure corrected to DFT's, to 45% of their starting temperature, and then to 300 K in a few ps. r²SCAN+rVV10 then relaxed each glass's atoms and volume at 0 K. Springs kept the hot anions from pairing. So fast a quench leaves more disorder than a real glass has, and the composition may really crystallise or unmix. VASP then calculated the cells in r²SCAN+rVV10 at one k-point, without spin. A cell counts as relaxed if no force is over 0.15 eV/Å. A learned potential proposes how the ions follow a strain or a field, and directions in which it slides are pinned. That can leave one cell's modulus a fifth too high. The moduli are Voigt's averages, an upper bound. Neighbours are counted within 1.32 times the cation's usual distance to its three nearest anions, and their means are over the cations. The mean bond length averages each kind of bond's median. The formation energy is from the elements' crystals and molecules, whose runs had their own cutoff and k-meshes, with no correction. The electrons' responses are plain r²SCAN's. The spectrum is of independent electrons on a finer mesh, with the empty bands raised by HSE06's shift. Tauc's line is fitted where α is 30,000 to 200,000 per cm, and no gap is given where it ends well below the cells' lowest transitions. The index is at 633 nm, from ε∞ in a finite field, with that spectrum's dispersion.", "check_against_measurements": {"summary": "Against measurements on dense films and bulk glasses of oxides and oxynitrides, this method's mean error, and its root-mean-square error in a change, were: density 1% low and 5% (45 cases); Young's modulus 18% low and 21% (29 cases); index 1% high and 3% (34 cases); dielectric constant κ 3% low and 37% (76 cases); Tauc gap 13% low and 23% (31 cases, and 1 with no value). Over amorphous materials of all sorts, they were 1% high and 2% for 50 bond lengths, and 1% high and 13% for 53 coordination numbers. No formation energy or thermal conductivity was compared.", "properties": {"density": {"bar": "met", "least_change_taken_as_resolved": "12%"}, "Young's modulus": {"bar": "missed, with an error in a change of 21% (23% among films), against a bar of 11% and 64% for predicting no change", "least_change_taken_as_resolved": "26%"}, "refractive index": {"bar": "missed, with an error in a change of 4.1% among films, against a bar of 3.5% and 19% for predicting no change", "least_change_taken_as_resolved": "7%"}, "dielectric constant κ": {"bar": "missed, with an error in a change of 37% (45% among films), against a bar of 15% and 90% for predicting no change", "least_change_taken_as_resolved": "57%"}, "Tauc gap": {"bar": "missed, with an error in a change of 23%, against a bar of 9% and 39% for predicting no change", "least_change_taken_as_resolved": "26%"}, "mean bond length": {"bar": "missed, with an error in a change of 2.7% among films, against a bar of 2% and 22% for predicting no change", "least_change_taken_as_resolved": "4%"}, "mean coordination number": {"bar": "missed, with an error in a change of 13% (15% among films), against a bar of 10% and 69% for predicting no change", "least_change_taken_as_resolved": "17%"}}}, "known_limit": "In the comparison with measurements, five of nine films with much La or Zr had a calculated κ of 1.6 to 1.8 times the measured one, though two of LaLuO₃ had a third too little. So a rise in κ that comes from adding either may not be real.", "density_g_per_cm3": {"mean": 6.438, "standard_error": 0.039, "cells": 6}, "youngs_modulus_gpa": {"mean": 117.051, "standard_error": 2.591, "cells": 6}, "refractive_index": {"mean": 2.132, "standard_error": 0.012, "cells": 4}, "static_dielectric_constant": {"mean": 21.896, "standard_error": 1.084, "cells": 4}, "tauc_gap_ev": {"mean": 4.872, "standard_error": 0.032, "cells": 4}, "mean_coordination": {"mean": 6.624, "standard_error": 0.045, "cells": 6}, "mean_bond_length_angstrom": {"mean": 2.217, "standard_error": 0.009, "cells": 6}, "formation_energy_ev_per_atom": {"mean": -3.457, "standard_error": 0.005, "cells": 6}, "reuss_lower_bound_on_youngs_modulus_gpa": 108.202, "neighbours": {"Ba": {"O": {"number": 9.421, "median_distance_angstrom": 2.879}}, "La": {"O": {"number": 7.636, "median_distance_angstrom": 2.493}}, "O": {"Ba": {"number": 0.449, "median_distance_angstrom": 2.879}, "La": {"number": 0.211, "median_distance_angstrom": 2.493}, "Ta": {"number": 0.865, "median_distance_angstrom": 1.976}, "Zr": {"number": 1.747, "median_distance_angstrom": 2.133}}, "Ta": {"O": {"number": 5.847, "median_distance_angstrom": 1.976}}, "Zr": {"O": {"number": 6.454, "median_distance_angstrom": 2.133}}}, "spectrum": {"note": "Near and below the gap it includes the defect states that so fast a quench leaves.", "photon_energy_ev": [3.9, 4.4, 4.9, 5.4, 5.9, 6.4, 6.9, 7.4, 7.9], "epsilon_2": [0.0, 0.0, 0.045, 0.524, 1.77, 3.634, 5.04, 5.578, 5.369]}, "notes_on_the_results": {"remarks": ["HSE06's highest filled and lowest empty levels at Γ, which may be a defect's, lie 4.78, 4.64, 4.96, 4.77 eV apart in the cells. It puts the six levels on each side of the gap 1.08 eV further apart, on average, than r²SCAN does.", "Tauc's line is fitted to the cells' mean r²SCAN spectrum of independent electrons, raised by that much, where α is 30,000 to 200,000 cm⁻¹. α first reaches 10,000 cm⁻¹ at 5.05 eV and 100,000 cm⁻¹ at 5.65 eV.", "The cells' own indices are 2.142, 2.106, 2.122, 2.159, and those cells' mean density is 6.475 g/cm³."]}, "run_times": ["melt and quench on the learned potential PET-MAD-S 1.6 (with VASP's single points, to correct its pressure), 6 runs (96 to 100 atoms): 6,187 to 7,131 s each on 4 vCPUs (AMD EPYC).", "r²SCAN+rVV10 relaxation in VASP, 6 runs (96 to 100 atoms): 647 to 3,022 s each on 16 vCPUs (AMD EPYC, Intel Xeon).", "r²SCAN response to a field in VASP, 4 runs (96 to 100 atoms): 2,148 to 2,673 s each on 16 vCPUs (AMD EPYC, Intel Xeon).", "r²SCAN+rVV10 force constants in VASP, 4 runs (96 to 100 atoms): 411 to 1,082 s each on 16 vCPUs (AMD EPYC, Intel Xeon).", "r²SCAN+rVV10 elastic constants in VASP, 6 runs (96 to 100 atoms): 661 to 1,627 s each on 16 vCPUs (AMD EPYC, Intel Xeon).", "HSE06 levels in VASP, 4 runs (96 to 100 atoms): 169 to 551 s each on 16 vCPUs (AMD EPYC, Intel Xeon).", "r²SCAN optical spectrum in VASP, 4 runs (96 to 100 atoms): 428 to 1,289 s each on 16 vCPUs (AMD EPYC, Intel Xeon)."]}